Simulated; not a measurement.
{"formula": "YRh4Ga6", "space_group": "P-6m2", "property": "relaxed structure and formation energy", "method": {"name": "r²SCAN", "program": "dft", "known_error": "On alloys and other crystals with few anions or none in our tests, it missed measured formation enthalpies by 0.05 eV per atom and volumes by 1.5% on average. Its competing phases and elements may have used any of our builds. Put on one zero, their energies agreed within 0.13 meV per atom in nine of ten, but about one magnetic run in fifty ended in another state."}, "notes": ["A learned potential took the relaxation's first steps, and DFT finished it. No distortion of lower symmetry was looked for, except any that an order of spins or orbitals brings, so the crystal may be unstable against one.", "The hull is built from a list of measured and predicted phases of these elements, in the same method. Most of those were relaxed by a learned potential and then loosely by DFT, which in a few left the potential's cell as it was.", "In our tests the cohesive energies of 22 transition metals missed by 0.4 eV per atom on average, and a compound carries its elements' errors in proportion.", "The states at the Fermi level are averaged over about 0.1 eV.", "A label such as Rh1 counts that element's sites, in the structure's order.", "The formation energy is relative to hcp Y (ferromagnetic in r²SCAN, unlike the real metal; the moments lower that metal by about 40 meV per Y atom), fcc Rh and α-Ga.", "Our list of phases has no other structure of this formula, so none was compared."], "structure": {"cell": {"a": 7.313, "c": 3.829}, "sites": [["Y", "1a", 0, 0, 0], ["Rh", "1c", "1/3", "2/3", 0], ["Rh", "3k", 0.7973, 0.2027, 0.5], ["Ga", "3j", 0.5335, 0.4665, 0], ["Ga", "3k", 0.1941, 0.8059, 0.5]], "relaxed_in": "r²SCAN", "before_relaxation": {"source": "a calculated one from the Alexandria database", "space_group": "P-6m2", "cell": {"a": 7.446, "c": 3.8}, "sites": [["Y", "1a", 0, 0, 0], ["Rh", "1c", "1/3", "2/3", 0], ["Rh", "3k", 0.7983, 0.2017, 0.5], ["Ga", "3j", 0.5323, 0.4677, 0], ["Ga", "3k", 0.1921, 0.8079, 0.5]]}}, "values": {"formation_energy_eV_per_atom": -0.676, "energy_above_hull_meV_per_atom": 98, "cohesive_energy_eV_per_atom": 4.58, "band_gap_eV": 0.0, "states_at_fermi_level_per_eV_per_atom": 0.36, "unenhanced_sommerfeld_coefficient_mJ_per_K2_per_mol_of_atoms": 0.85, "density_g_per_cm3": 8.6, "volume_Å3_per_atom": 16.12, "magnetic_order": "none", "dimensions_of_bonding": 3, "is_polar": false, "nearest_neighbours_Å": {"Rh–Ga": 2.51, "Y–Ga": 3.12}, "neighbours": {"Y": "6 Ga at 3.12 Å and 6 Rh at 3.20 Å", "Rh1": "9 Ga (3 at 2.54 and 6 at 2.60 Å) [tricapped trigonal prism]", "Rh2": "6 Ga (2 at 2.51 and 4 at 2.54 Å), 2 Rh at 2.87 Å and 2 Y at 3.20 Å", "Ga1": "5 Rh at 2.54 Å and 6 Ga (2 at 2.92 and 4 at 2.96 Å)", "Ga2": "4 Rh (2 at 2.51 and 2 at 2.60 Å), 6 Ga (4 at 2.96 and 2 at 3.05 Å) and 2 Y at 3.12 Å"}, "shortest_distances_of_other_pairs_Å": {"Y–Y": 3.83}, "lowest_mixture_of_other_formulas": [{"formula": "RhGa", "space_group": "Pm-3m", "share_of_atoms": 0.455, "formation_energy_eV_per_atom": -0.727, "structure_is_from": "the Materials Project"}, {"formula": "Y2Rh3Ga9", "space_group": "Cmcm", "share_of_atoms": 0.318, "formation_energy_eV_per_atom": -0.766, "structure_is_from": "the Materials Project"}, {"formula": "Y2Rh3Ga5", "space_group": "Ibam", "share_of_atoms": 0.227, "formation_energy_eV_per_atom": -0.876, "structure_is_from": "OQMD"}], "energy_above_that_mixture_meV_per_atom": 98}, "notes_on_the_results": {"notes": ["No lower state came from starting with parallel spins."]}, "run_times": {"relaxation_and_ground_state": ["The learned potential PET-MAD, first guess at the structure, which DFT may not use (11 atoms): 10 s on 4 vCPUs (Intel Xeon).", "r²SCAN single point, 5 runs (11 atoms): from 14 s (225 k-points, light settings) to 31 s (637 k-points) on 4 vCPUs (Intel Xeon), summing to 1.9 min.", "r²SCAN relaxation (11 atoms, 250 k-points, 6 steps): 32 s on 4 vCPUs (Intel Xeon).", "r²SCAN single point with band energies (11 atoms, 360 k-points, bands at 128 k-points): 21 s on 16 vCPUs (Intel Xeon).", "Together these used 16 vCPU-minutes."]}}